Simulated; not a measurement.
{"step": "Mo(C6H6)2* → Mo(C6H6)* + C6H6*", "abbreviations": {"C6H6": "benzene, C6H6"}, "face": "Mo₃Si(110)", "about": "Part of a network of reactions for the thermal atomic layer deposition of Mo3Si on itself. The slab was cut from the crystal at rev-vdW-DF2's lattice (a = 4.891 Å), and is 6.7 Å thick, with its lowest 44% of atoms held and Si outermost. In rev-vdW-DF2 it had the lowest surface energy of 15 endings of 5 low-index faces that aren't polar, each in its smallest cell, at chemical potentials midway between those of the film's equilibria with its two neighbouring solids. In rev-vdW-DF2's tests of this slab with Cl, CO and an adatom, a finer k-mesh than the energies' moved an energy of adsorption by up to 0.008 eV (0.5%), a wider cell (where the site was the same) by 0.005 eV (0.3%), and more held layers by 0.05 eV (3.1%), where the percentages are of those energies' mean size.", "method": "Plane-wave PAW DFT in our DFT code. rev-vdW-DF2 made the structures and vibrations, from starts that learned potentials proposed, and r²SCAN+rVV10, optB88-vdW and RPBE are single points on those structures. optB88-vdW is close kin to rev-vdW-DF2, so their agreement shows little, and RPBE has no dispersion, so it binds large fragments too weakly. A star marks what is adsorbed. Each fragment is alone in its cell on a clean face, where a film that grows is crowded and rough. Energies are electronic, with no zero-point energy unless they say so. The slab is Mo72Si36, with its lowest 48 atoms held, in a cell of 2.03 nm² by 27.5 Å, with a dipole correction. Its k-mesh is 2×2 shifted for structures and 2×2 shifted for energies, which are extrapolated from a Gaussian smearing of 0.2 eV. Each energy had a search for lower electronic states. rev-vdW-DF2's also tested for a magnet, and the other methods have spin only where it found one. Wavenumbers are with the slab held still, so by the reduced mass the stretch of a bond to one of its atoms is too low, by up to about half where that atom is much the lighter. Reactants and products are each at their lowest found, and apart, from runs that aren't among those timed here. For a metal complex that any cycle doses, a whole silane, H2, O2, O3 and N2O, that is only among the forms in which it lands from the gas. Free molecules and solids were relaxed in rev-vdW-DF2 too, in cells and meshes of their own, and each method has one cutoff for them and the slab. Atoms count as bonded within 1.22 times the sum of their covalent radii plus 0.1 Å, and hollows of different stacking aren't told apart.", "search": "The learned potential PET-MAD began 64 scans, and refined the lowest, which it also tried at 24 other places. Another learned potential climbed from 32 copies of the lowest tops. DFT tried 4 of the lowest paths, and a lower one may exist. Moves between sites and conformers are taken to be faster than the step. One calculator jumped between all these structures, which is the likely cause of any warning on its trajectory's energy.", "known_errors": ["Against 15 barriers of small molecules on Ru, Rh, Ir and NiAl, derived from measurements (three are those of functionals that match molecular beams, one of them RPBE), the mean absolute error was 0.41 eV (46% of the mean size) in rev-vdW-DF2, 0.50 (55%) in r²SCAN+rVV10, 0.35 (39%) in optB88-vdW and 0.16 (18%) in RPBE. On average rev-vdW-DF2 put the 7 from the gas 0.56 eV (77%) too low, the 5 splittings on the surface 0.29 eV (31%) too low and the 3 recombinations 0.28 eV (22%) too high. In rev-vdW-DF2, 29 differences between them of over 0.2 eV (0.87 on average) were 58% off, and 86% had the right sign. So rev-vdW-DF2 missed our pass mark (0.2 eV and 25%, with differences under 50% off and 85% right in sign). RPBE met it. Trends between faces are barely tested. No measured case had a halogen, a precursor or a large ligand, or was on Mo or a silicide.", "In all 26 whole reactions that were checked against tabulated enthalpies (of metal halides, carbonyls and RuO₄), all four methods put the way from the gaseous precursor to the film too far uphill, by a mean 1.6 to 1.9 eV a molecule (47% to 57% of the mean size). Their spread doesn't show this error, and how it's shared among the steps is unknown.", "A random 162 steps were searched again on PET-MAD alone, about three times as hard and from another seed. In rev-vdW-DF2 its top was over 0.1 eV lower (about 14% of a typical barrier) in 24, and that much higher in 11. Only 10 of the lower ones were converged saddles that lead to the products, and those were at most 0.5 eV lower.", "As a test of the program alone, VASP made r²SCAN+rVV10 single points on the same structures for 1099 steps of smaller fragments without spin. Its barriers differed from our DFT code's by a mean 0.004 eV (0.6% of their mean size), and by at most 0.03."], "outcome": "On the lowest proposed path DFT couldn't converge this step's saddle, so the barrier is only an estimate, which may be too high or too low. The top is no stationary point: DFT relaxed it with its reacting coordinates held where PET-MAD's path was highest, and with springs on any other bond within the adsorbate that was about to part. Its distances from the slab were held too, as a first relaxation slid away from that point or was otherwise unsound. ", "reaction_energy_eV": {"rev-vdW-DF2": -2.21, "r²SCAN+rVV10": -2.22, "optB88-vdW": -2.18, "RPBE": -1.77, "range": "0.45 eV, 21% of their mean size (0.04 eV without RPBE)", "signs": "agree"}, "in_rev-vdW-DF2": {"apart": {"Mo(C6H6)2*": "no bond to the slab", "Mo(C6H6)*": "Mo to 3 Mo and 3 Si", "C6H6*": "no bond to the slab"}, "at_the_top": {"bonds_to_the_slab_Å": "none, and the nearest contact is 3.04 Å", "own_bonds_Å": {"Mo1–C2": 2.15, "Mo1–C4": 2.2, "C2–C4": 1.44, "Mo1–C6": 2.16, "C4–C6": 1.44, "Mo1–C8": 2.17, "C6–C8": 1.45, "Mo1–C10": 2.19, "C8–C10": 1.44, "Mo1–C12": 2.17, "C2–C12": 1.43, "C10–C12": 1.43, "Mo1–C16": 2.37, "C14–C16": 1.39, "Mo1–C18": 2.02, "C16–C18": 1.47, "Mo1–C20": 2.4, "C18–C20": 1.47, "C20–C22": 1.41, "C14–C24": 1.41, "C22–C24": 1.39}, "bader_charge_e": 0.18, "bader_charges_e": {"Mo1": 1.17, "C2": -0.16, "C4": -0.15, "C6": -0.14, "C8": -0.14, "C10": -0.13, "C12": -0.15, "C14": -0.01, "C16": -0.15, "C18": -0.27, "C20": -0.16, "C22": -0.02, "C24": -0.03}, "work_function_eV": {"clean": 4.7, "with_it": 4.23}, "largest_move_of_a_slab_atom_Å": 0.04, "wavenumbers_cm-1": "112i 44i 22i 16i 21 23 42 61 85 100 193 270 352 398 418 424 430 446 480 564 571 576 621 626 628 693 740 767 775 779 787 811 818 832 852 893 928 941 942 962 966 974 978 990 991 1087 1093 1102 1109 1137 1144 1236 1286 1304 1361 1375 1387 1388 1409 1420 1424 1463 1530 2924 3064 3073 3077 3087 3089 3091 3097 3102 3106 3108 3112"}}, "notes": ["Mo(C6H6)2* is taken as it lands from the gas, with no full bond from its Mo to the slab. A form with one may be much lower, and may be the one in which it lands on another face.", "Whatever has over nine atoms other than H is in a wider cell than the rest. Each energy is taken against its own cell's clean slab."], "run_times": ["a search for a fragment's poses with the learned potential PET-MAD (133 atoms): 804 s on 16 vCPUs (AMD EPYC).", "a search for a step's saddles with the learned potential PET-MAD (133 atoms): 5,197 s on 16 vCPUs (AMD EPYC).", "rev-vdW-DF2 search for a saddle and its ends in our DFT code, with the learned potential PET-MAD choosing the steps (133 atoms): 9,640 s on 16 vCPUs (Intel Xeon).", "rev-vdW-DF2 relaxation of a slab in our DFT code (108 atoms): 55 s on 16 vCPUs (AMD EPYC).", "rev-vdW-DF2 single point on a slab in our DFT code, with a search for lower electronic states, 3 runs (108 to 133 atoms): 47 to 419 s each on 16 vCPUs (AMD EPYC).", "r²SCAN+rVV10 single point on a slab in our DFT code, with a search for lower electronic states, 2 runs (108 to 133 atoms): 133 to 233 s each on 16 vCPUs (AMD EPYC).", "optB88-vdW single point on a slab in our DFT code, with a search for lower electronic states, 2 runs (108 to 133 atoms): 56 to 108 s each on 16 vCPUs (AMD EPYC).", "RPBE single point on a slab in our DFT code, with a search for lower electronic states, 2 runs (108 to 133 atoms): 42 to 73 s each on 16 vCPUs (AMD EPYC, Intel Xeon).", "searches for saddles and their ends with a learned potential, and not DFT (133 atoms): 10 s on one shared H100.", "rev-vdW-DF2 relaxation of a held top in our DFT code, with the learned potential PET-MAD choosing the steps (133 atoms): 682 s on 16 vCPUs (Intel Xeon).", "rev-vdW-DF2 force constants of an adsorbate by finite differences in our DFT code, 5 runs (133 atoms): 1,154 to 4,348 s each on 16 vCPUs (AMD EPYC, Intel Xeon)."]}